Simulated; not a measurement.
{"fragment": "CH3", "formula": "CH3", "face": "tetragonal MoSi₂(110)", "about": "Part of a network of reactions for the thermal atomic layer deposition of MoSi2 on itself. The slab was cut from the crystal at rev-vdW-DF2's lattice (a = 3.215, c = 7.867 Å), and is 6.8 Å thick, with its lowest 50% of atoms held and Mo and Si outermost. In rev-vdW-DF2 its surface energy is 8% above that of the lowest face that was tried, (112), at chemical potentials midway between those of the film's equilibria with its two neighbouring solids. In rev-vdW-DF2's tests of this slab with Cl, CO and an adatom, a finer k-mesh than the energies' moved an energy of adsorption by up to 0.005 eV (0.2%), a wider cell (where the site was the same) by 0.007 eV (0.3%), and more held layers by 0.04 eV (2.1%), where the percentages are of those energies' mean size. The film is taken to be this form of the crystal, though it may grow in another, or be amorphous.", "method": "Plane-wave PAW DFT. rev-vdW-DF2 made the structures and vibrations, from starts that learned potentials proposed, and r²SCAN+rVV10, optB88-vdW and RPBE are single points on those structures. optB88-vdW is close kin to rev-vdW-DF2, so their agreement shows little, and RPBE has no dispersion, so it binds large fragments too weakly. A star marks what is adsorbed. Each fragment is alone in its cell on a clean face, where a film that grows is crowded and rough. Energies are electronic, with no zero-point energy unless they say so. The slab is Mo28Si56, with its lowest 42 atoms held, in a cell of 1.25 nm² by 22.5 Å, with a dipole correction. Its k-mesh is 2×2 shifted for structures and 3×3 for energies, which are extrapolated from a Gaussian smearing of 0.2 eV. Each energy had a search for lower electronic states. rev-vdW-DF2's also tested for a magnet, and the other methods have spin only where it found one. Free molecules and solids were relaxed in rev-vdW-DF2 too, in cells and meshes of their own, and each method has one cutoff for them and the slab. Atoms count as bonded within 1.22 times the sum of their covalent radii plus 0.1 Å, and hollows of different stacking aren't told apart. Wavenumbers are with the slab held still, so by the reduced mass the stretch of a bond to one of its atoms is too low, by up to about half where that atom is much the lighter.", "search": "The learned potential PET-MAD relaxed 32 starts, which were made by docking it at random sites. It then tried 16 changes to the lowest. Another learned potential relaxed 96 more starts. DFT relaxed 3 of the proposed structures.", "known_errors": ["Against 9 binding energies of H, O and small molecules on Ru, Rh and Ir, derived from measurements, the mean absolute error was 0.33 eV (29% of the mean size) in rev-vdW-DF2, 0.49 (43%) in r²SCAN+rVV10, 0.33 (29%) in optB88-vdW and 0.29 (25%) in RPBE. In rev-vdW-DF2, all of them were too strong. RPBE's error is mostly that of NH₃ and two alkanes, which it binds too weakly or not at all. In rev-vdW-DF2, 7 differences between them of over 0.2 eV (0.61 on average) were 25% off, and 100% had the right sign. So rev-vdW-DF2 missed our pass mark (0.2 eV and 25%, with differences under 50% off and 85% right in sign). Trends between faces are barely tested. No measured case had a halogen, a precursor or a large ligand, or was on Mo or a compound.", "A random 75 early fragments were searched again, about three times as hard and from another seed. In rev-vdW-DF2 that found a state over 0.1 eV lower (3% of a mean formation energy) in 6 of them, by at most 0.8 eV. The larger ones among them had had about 50 to 65 starts on PET-MAD, where later ones have 112."], "adsorption_energy_eV": {"reaction": "CH3(g) → CH3*", "unpaired_electrons_in_the_gas": 1, "rev-vdW-DF2": -2.06, "r²SCAN+rVV10": -1.9, "optB88-vdW": -2.0, "RPBE": -1.48, "range": "0.58 eV, 31% of their mean size (0.16 eV without RPBE)", "signs": "agree"}, "formation_energy_eV": {"reaction": "CH4(g) → CH3* + 0.5 H2(g)", "rev-vdW-DF2": 0.4, "r²SCAN+rVV10": 0.44, "optB88-vdW": 0.41, "RPBE": 0.89, "range": "0.49 eV, 92% of their mean size (0.04 eV without RPBE)", "signs": "agree"}, "desorption": {"about": "Whole, by detailed balance with an ideal gas, assuming that every collision sticks with no barrier, on 15 sites a nm². It may react sooner. The adsorbate's atoms vibrate harmonically on a rigid slab, with imaginary modes and those under 50 cm⁻¹ raised to that, which understates the entropy of what is loosely bound.", "°C": [200, 300, 400], "rev-vdW-DF2_zero_point_change_on_adsorbing_eV": 0.14, "free_energy_of_adsorption_at_10_Pa_eV": {"rev-vdW-DF2": [-0.78, -0.53, -0.28], "r²SCAN+rVV10": [-0.63, -0.38, -0.13], "optB88-vdW": [-0.73, -0.48, -0.23], "RPBE": [-0.21, 0.04, 0.29]}, "log10_rate_constant_per_s": {"rev-vdW-DF2": [-4.0, -0.4, 2.1], "r²SCAN+rVV10": [-2.4, 0.9, 3.3], "optB88-vdW": [-3.5, 0.1, 2.5], "RPBE": [2.1, 4.7, 6.4], "range": [6.1, 5.1, 4.3], "range_without_RPBE": [1.6, 1.3, 1.2]}}, "in_rev-vdW-DF2": {"bonded": "C to 1 Mo and 1 Si; H to 1 Mo", "bonds_to_the_slab_Å": {"C1–Si(s)": [1.95], "C1–Mo(s)": [2.63], "H2–Mo(s)": [2.07]}, "own_bonds_Å": {"C1–H2": 1.15, "C1–H3": 1.1, "C1–H4": 1.1}, "bader_charge_e": -0.67, "bader_charges_e": {"C1": -0.67, "H2": -0.06, "H3": 0.03, "H4": 0.03}, "work_function_eV": {"clean": 4.45, "with_it": 4.28}, "d_band_centre_of_the_bonded_atoms_when_clean_eV": -0.11, "largest_move_of_a_slab_atom_Å": 0.25, "wavenumbers_cm-1": "198 208 287 478 721 761 1253 1293 1430 2403 2932 3008", "poses_and_their_eV_above_it_on_the_structures_mesh": [["C to 1 Mo and 1 Si; H to 1 Mo", 0.0], ["C to 1 Mo", 0.04]], "structure_Å": "C1 0.00 0.00 1.94; H2 0.43 -1.07 1.93; H3 0.73 0.54 2.56; H4 -0.96 -0.10 2.47; Si(s) -0.31 0.91 0.24; Mo(s) 0.51 -1.63 -0.06"}, "run_times": ["a search for a fragment's poses with the learned potential PET-MAD (88 atoms): 105 s on 16 vCPUs (AMD EPYC).", "relaxations with a learned potential, and not DFT (88 atoms): 8 s on one shared H100.", "rev-vdW-DF2 relaxation of a slab, 4 runs (84 to 88 atoms): 23 to 104 s each on 16 vCPUs (AMD EPYC).", "rev-vdW-DF2 single point on a slab, with a search for lower electronic states, 4 runs (84 to 88 atoms): 35 to 441 s each on 16 vCPUs (AMD EPYC, Intel Xeon).", "r²SCAN+rVV10 single point on a slab, with a search for lower electronic states, 2 runs (84 to 88 atoms): 100 to 251 s each on 16 vCPUs (AMD EPYC, Intel Xeon).", "optB88-vdW single point on a slab, with a search for lower electronic states, 2 runs (84 to 88 atoms): 43 to 63 s each on 16 vCPUs (AMD EPYC, Intel Xeon).", "RPBE single point on a slab, with a search for lower electronic states, 2 runs (84 to 88 atoms): 27 to 101 s each on 16 vCPUs (AMD EPYC, Intel Xeon).", "rev-vdW-DF2 force constants of an adsorbate by finite differences in the DFT code (88 atoms): 481 s on 16 vCPUs (Intel Xeon)."]}